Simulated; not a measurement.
{"formula": "Ca2PdPt4Sn3", "space_group": "P-4m2", "property": "plasma frequency and Fermi velocity", "method": {"name": "r²SCAN", "program": "The DFT code and BoltzTraP2 26.3.1", "known_error": "In our tests on 28 metals, its plasma frequencies missed the measured ones by 13% in the median and were mostly too high, most of all in the magnets Fe and FeSn, at 1.7 and 2.6 times the measured."}, "notes": ["BoltzTraP2 interpolated the bands from 243 irreducible k-points. The sums over the Fermi surface are at 300 K, without spin–orbit coupling. The plasma frequency is Drude's, unscreened. All electrons are taken to have one mean free path λ, which isn't calculated. Correlations that make electrons heavier are left out."], "structure": {"cell": {"a": 4.114, "c": 12.309}, "sites": [["Ca", "2g", 0, 0.5, 0.2241], ["Pd", "1a", 0, 0, 0], ["Pt", "1c", 0.5, 0.5, 0.5], ["Pt", "1d", 0, 0, 0.5], ["Pt", "2g", 0, 0.5, 0.8478], ["Sn", "1b", 0.5, 0.5, 0], ["Sn", "2g", 0, 0.5, 0.6378]], "relaxed_in": "r²SCAN", "starting_structure": "a calculated one from the Alexandria database"}, "values": {"plasma_frequency_eV": 3.82, "rms_fermi_velocity_1e5_m_per_s": 5.66, "resistivity_times_mean_free_path_1e-16_ohm_m2": 19.9, "lowest_plasma_frequency_eV": 3.81, "highest_plasma_frequency_eV": 3.84, "resistivity_times_mean_free_path_along_best_axis_1e-16_ohm_m2": 19.5, "resistivity_times_mean_free_path_along_worst_axis_1e-16_ohm_m2": 20.8}, "ground_state": {"method": "r²SCAN", "program": "dft", "energy_above_hull_meV_per_atom": 74, "magnetic_order": "none"}, "notes_on_the_results": {"notes": ["The plasma frequency is 3.81 eV in the ab plane and 3.84 along c, with a root mean square of 3.82. On their own k-mesh, these sums have 0.36 states per eV and atom at the Fermi level.", "The resistivity times λ is 19.5 × 10⁻¹⁶ Ω m² in the ab plane and 20.8 along c, with a harmonic mean of 19.9."]}, "run_times": {"this_property": ["r²SCAN single point with band energies (10 atoms, 200 k-points, bands at 50 k-points): 27 s on 4 vCPUs (AMD EPYC).", "r²SCAN single point with band energies, 4 runs (10 atoms, 200 k-points): from 13 s (bands at 105 k-points) to 38 s (bands at 320 k-points) on 16 vCPUs (AMD EPYC), summing to 1.8 min.", "BoltzTraP2, band interpolation and Boltzmann transport, 3 runs (10 atoms, 9 bands): from 4 s (50 irreducible k-points) to 5 s (243 irreducible k-points) on 4 vCPUs (AMD EPYC), summing to 13 s.", "Together these used 31 vCPU-minutes."]}}